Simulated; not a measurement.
{"formula": "RbNa4Ag3F12", "space_group": "Im-3", "property": "magnetic ground state among collinear orders", "method": {"name": "r²SCAN", "program": "dft", "known_error": "On oxides and halides that come out as metals without a U in our tests, it told rightly whether a magnet has a net moment or is an antiferromagnet in 25 of 44, and gave moments to 32 of 38 that have no magnetic order. Its competing phases and elements may have used any of our builds. Put on one zero, their energies agreed within 0.13 meV per atom in nine of ten, but about one magnetic run in fifty ended in another state."}, "notes": ["The moments are spins alone, and a site's is that within a sphere whose radius is about 0.4 of its atom's shortest bond.", "The polarisation is averaged over about 0.1 eV.", "Without a U, r²SCAN can turn an insulating oxide or halide with moments into a metal.", "r²SCAN can give a metal moments that are too large, or that the real one lacks, and can choose the wrong order."], "caution": "Some of these results are doubtful; see the notes after them.", "values": {"magnetic_order": "ferromagnetic", "kind_of_order_is_decided_in_this_method": false, "net_moment_μB_per_formula_unit": 2.0, "magnetisation_T": 0.082, "site_moments_μB": {"Ag": 0.37, "F": 0.07}, "spin_polarisation_at_fermi_level_percent": 100, "whole_band_gap_of_the_insulating_spin_eV": 2.31, "list_of_orders": [{"order": "parallel spins", "energy_meV_per_magnetic_atom": 0}, {"order": "spins opposed in all of the Ag–Ag pairs at 4.14 Å", "energy_meV_per_magnetic_atom": 0.1}, {"order": "spins opposed in 2/3 of the Ag–Ag pairs at 4.14 Å", "energy_meV_per_magnetic_atom": 0.2}, {"order": "spins opposed in 1/3 of the Ag–Ag pairs at 4.14 Å", "energy_meV_per_magnetic_atom": 0.2}]}, "structure": {"cell": {"a": 8.277}, "sites": [["Rb", "2a", 0, 0, 0], ["Na", "8c", 0.25, 0.25, 0.25], ["Ag", "6b", 0, 0.5, 0.5], ["F", "24g", 0, 0.1694, 0.3227]], "relaxed_in": "r²SCAN", "starting_structure": "a calculated one from the Alexandria database"}, "ground_state": {"method": "r²SCAN", "program": "dft", "energy_above_hull_meV_per_atom": 3}, "notes_on_the_results": {"notes": ["By their coarse meshes of k-points, the list's energies can be several meV off.", "The magnetic order is undecided, since the lowest states are too close to rank with confidence. One of them has opposed spins and no net moment, and the values are for another.", "This is the lowest state found from five collinear starts. The list's distances and energies, per Ag, are from rougher runs with fewer k-points, on the structure relaxed from parallel spins. With the full k-points, and relaxed only where that promised a gain, the best other state lies 0.1 meV per Ag higher. The list leaves out the state without moments, which lies at +154.", "The ground state's Fermi level lies less than 0.1 eV above a gap of about 1.3 eV, with 2 electrons between them for every 20 atoms, and less than 0.1 eV below a gap of about 0.9 eV, with 1 hole between them for every 20 atoms. It is a half-metal, with its gap in the minority spin."]}}